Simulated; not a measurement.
{"material": "amorphous Sb₂₈Si₂₀Te₃₀Se₂₂", "nominal_atomic_percent": {"Sb": 28.0, "Se": 22.0, "Si": 20.0, "Te": 30.0}, "how_its_cells_were_made": "A learned potential (a NEP) cooled 6 melts of about 100 atoms (starting temperature 1200 K) at 0.7 K/ps, under 0.3 GPa, and another, PET-MAD, annealed them. VASP, in r²SCAN+rVV10 without spin, then relaxed each glass's atoms and volume at 0 K. The melts were cooled under a load, which was chosen to bring six trial glasses near their measured densities. So fast a quench leaves more disorder than a real glass has, and the composition may really crystallise or unmix.", "cell": "Number 6 of 6. One cell's values scatter about the glass's.", "atoms_in_the_cell": {"Sb": 28, "Se": 22, "Si": 20, "Te": 30}, "structure": {"method": "A learned potential's quench, last relaxed in r²SCAN+rVV10 by our DFT code.", "cubic_cell_side_angstrom": 14.946, "positions_angstrom": {"Sb": [[9.31, 5.46, 12.04], [6.29, 13.57, 14.37], [13.86, 13.73, 2.52], [7.69, 14.1, 10.73], [0.23, 9.89, 7.48], [13.42, 12.17, 7.93], [9.12, 10.16, 1.17], [11.97, 10.58, 1.18], [9.22, 13.64, 14.63], [10.89, 4.52, 3.16], [12.93, 13.8, 11.14], [9.55, 13.68, 6.46], [5.63, 11.48, 1.5], [4.01, 5.63, 1.08], [12.38, 7.07, 13.01], [0.14, 1.17, 13.39], [13.42, 13.86, 14.03], [7.45, 6.44, 3.06], [4.12, 10.54, 6.78], [9.12, 8.74, 3.69], [9.29, 1.38, 0.74], [10.3, 9.64, 6.69], [8.48, 2.6, 13.2], [9.27, 12.75, 2.41], [12.37, 7.58, 5.9], [14.69, 10.04, 12.56], [6.53, 13.6, 3.19], [8.71, 12.02, 8.62]], "Se": [[7.5, 11.15, 12.4], [3.17, 3.52, 8.24], [2.91, 14.22, 2.68], [4.48, 1.14, 5.61], [2.65, 10.88, 4.61], [11.76, 2.06, 14.67], [0.1, 1.0, 1.63], [5.12, 13.23, 10.29], [8.32, 3.16, 5.48], [14.55, 4.65, 8.32], [10.12, 3.74, 9.01], [5.54, 9.35, 10.14], [13.09, 4.46, 12.42], [6.52, 7.95, 13.59], [4.41, 4.14, 3.27], [2.47, 7.02, 9.53], [5.57, 5.21, 6.65], [0.94, 2.59, 5.67], [9.1, 6.33, 6.8], [5.56, 12.68, 6.59], [1.95, 3.89, 11.54], [3.02, 7.14, 13.25]], "Si": [[4.25, 5.76, 4.88], [0.37, 12.05, 14.13], [3.76, 14.04, 6.3], [2.36, 13.15, 4.64], [7.22, 8.98, 11.66], [6.86, 5.81, 12.87], [5.41, 11.32, 11.37], [12.97, 2.03, 1.64], [2.69, 1.76, 6.9], [0.29, 6.34, 9.74], [0.14, 5.3, 11.87], [0.99, 6.18, 13.86], [5.24, 7.61, 3.89], [3.17, 12.42, 1.25], [7.51, 5.34, 5.45], [3.22, 5.8, 11.36], [2.55, 12.87, 13.95], [1.44, 4.37, 7.01], [9.93, 4.18, 6.77], [9.88, 1.47, 9.08]], "Te": [[14.3, 1.21, 10.58], [6.24, 1.26, 12.37], [11.92, 10.4, 13.27], [13.54, 4.43, 2.2], [1.55, 4.33, 0.56], [7.52, 0.83, 8.42], [6.27, 9.23, 5.51], [2.72, 0.11, 12.82], [14.94, 13.86, 5.21], [11.6, 11.8, 5.42], [6.14, 0.75, 1.27], [1.01, 10.99, 1.46], [9.23, 7.99, 10.61], [13.59, 8.2, 9.11], [14.32, 7.77, 0.05], [14.31, 9.27, 4.86], [3.49, 10.75, 12.89], [11.73, 0.55, 3.29], [11.57, 7.42, 3.08], [11.19, 10.82, 9.27], [10.21, 6.28, 14.59], [2.3, 14.63, 8.28], [0.22, 12.07, 10.5], [10.32, 0.81, 11.45], [11.56, 0.4, 7.57], [3.55, 8.29, 2.19], [12.1, 3.92, 5.59], [1.93, 6.43, 5.63], [5.58, 5.27, 10.74], [6.65, 4.29, 14.82]]}}, "density": {"method": "The volume that VASP's r²SCAN+rVV10 gave after the learned potential's quench.", "known_error": "It was about 4% under the measured density in 32 chalcogenide glasses and films.", "g_per_cm3": 4.74}, "thermal_conductivity": {"method": "Calculated by the harmonic theory of Allen and Feldman, in r²SCAN+rVV10 without spin, by our plane-wave PAW DFT code. That relaxed the cell's atoms again at its volume, to 0.003 eV/Å, and found its force constants by perturbation theory, at 300 eV and Γ. They were interpolated to 4×4×4 wavevectors. The long-ranged forces of the Born charges are left out in this cell, where the filled and empty levels at that k-point, which may be a defect's, lie within 0.5 eV, and the levels there are smeared by 0.05 eV. A mode's diffusivity sums its couplings to the others by the heat flux, and we gave that sum's delta function a Gaussian's standard deviation of 0.37 meV, which is four spacings of the lower half of the modes. The modes have Bose–Einstein statistics, and the structure is frozen at every temperature. Anharmonicity, the long free paths of sound waves, any electrons' heat and a film's interfaces are left out.", "known_error": "It usually reads low, and it failed its check on changes. For about 35 chalcogenide glasses and films at room temperature, it gave a median of about 0.75 of the measured value, and 0.6 to 1.15 for eight in ten. Most bulk selenides read about 0.7, as did Ge₂Sb₂Te₅, the best-measured film, while one laboratory's films and two Te-rich glasses mostly read high. It followed the changes among bulk Ge–Ga–Se glasses, but among like tellurides it did worse than assuming none. Other temperatures are unchecked, and many such glasses soften or crystallise below 600 K.", "at_300_k_w_per_m_k": 0.117, "along_x_y_and_z_at_300_k_w_per_m_k": [0.112, 0.128, 0.11], "by_temperature_w_per_m_k": {"100 K": 0.109, "150 K": 0.113, "200 K": 0.115, "250 K": 0.116, "300 K": 0.117, "400 K": 0.117, "500 K": 0.118, "600 K": 0.118}}, "run_times": ["r²SCAN+rVV10 relaxation, perturbation theory and Allen–Feldman sums in our DFT code (100 atoms): 1,084 s on 16 vCPUs (Intel Xeon)."]}